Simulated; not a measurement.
{"material": "amorphous W₃₀Ni₂₅P₂₅Ta₂₀", "nominal_atomic_percent": {"Ni": 25.0, "P": 25.0, "Ta": 20.0, "W": 30.0}, "how_its_cells_were_made": "The learned potential PET-MAD-S 1.6 cooled 6 melts of about 99 atoms (starting temperature 2600 to 2900 K) at 29 to 32 K/ps, with its pressure corrected to DFT's, to 45% of their starting temperature, and then to 300 K in a few ps. VASP, in r²SCAN at one k-point, without spin, then relaxed each glass's atoms and volume at 0 K. So fast a quench leaves more disorder than a real glass has, and the composition may really crystallise or unmix.", "cell": "Number 2 of 6. One cell's values scatter about the glass's.", "atoms_in_the_cell": {"Ni": 25, "P": 25, "Ta": 19, "W": 30}, "structure": {"method": "A learned potential's quench, relaxed in r²SCAN by VASP.", "cubic_cell_side_angstrom": 11.236, "positions_angstrom": {"Ni": [[0.04, 0.92, 4.39], [1.02, 0.72, 1.29], [8.14, 1.83, 7.0], [7.52, 3.56, 8.82], [8.17, 5.93, 8.59], [8.85, 11.18, 5.31], [2.95, 7.72, 10.84], [3.45, 9.49, 1.24], [11.01, 4.48, 1.65], [4.01, 2.02, 9.79], [2.46, 11.21, 10.51], [6.09, 3.81, 10.87], [8.34, 8.2, 7.58], [8.34, 11.0, 2.61], [9.74, 0.94, 0.95], [6.37, 1.89, 4.9], [11.09, 7.95, 3.66], [10.85, 5.89, 5.51], [5.79, 7.46, 4.51], [2.29, 3.89, 9.71], [2.65, 7.82, 4.02], [2.43, 4.54, 4.94], [9.68, 5.67, 3.52], [1.44, 7.79, 1.73], [4.03, 11.22, 3.09]], "P": [[1.54, 9.33, 5.73], [10.54, 9.09, 8.39], [2.27, 2.08, 11.17], [4.75, 0.32, 5.24], [3.91, 6.41, 5.37], [10.01, 1.98, 5.88], [6.49, 6.98, 9.57], [2.54, 2.83, 6.3], [11.1, 2.99, 8.77], [7.73, 1.75, 3.23], [6.86, 8.7, 6.1], [4.78, 1.69, 1.69], [3.99, 9.46, 10.18], [1.36, 9.8, 0.67], [10.24, 10.27, 3.8], [8.13, 8.13, 1.37], [7.24, 4.6, 6.94], [3.55, 7.46, 8.0], [10.86, 2.24, 2.35], [5.27, 3.56, 8.9], [2.05, 1.06, 3.36], [8.31, 3.55, 10.94], [6.37, 10.38, 1.77], [4.34, 8.92, 3.2], [5.48, 5.61, 0.97]], "Ta": [[5.78, 6.75, 7.26], [8.04, 10.54, 11.08], [4.15, 9.1, 6.16], [1.48, 9.96, 3.24], [1.92, 9.45, 8.32], [8.35, 6.5, 5.65], [3.92, 2.54, 4.03], [3.83, 5.67, 2.87], [11.08, 11.18, 6.97], [8.28, 3.7, 4.75], [8.92, 8.1, 10.09], [6.26, 9.42, 8.87], [5.81, 8.22, 0.34], [7.24, 6.07, 2.83], [2.42, 0.39, 5.84], [10.92, 10.8, 10.18], [1.83, 1.5, 8.43], [1.67, 5.56, 0.42], [5.65, 4.67, 5.07]], "W": [[3.78, 3.74, 0.81], [9.18, 1.68, 9.6], [9.61, 4.17, 7.27], [1.87, 3.48, 2.5], [4.27, 5.7, 9.87], [0.99, 4.43, 7.21], [6.57, 11.15, 6.72], [10.53, 6.71, 7.9], [7.23, 1.64, 0.83], [7.87, 5.89, 0.14], [1.01, 5.88, 3.32], [6.48, 1.17, 9.16], [10.4, 8.63, 5.97], [5.17, 0.05, 11.18], [4.12, 11.08, 8.38], [8.68, 10.68, 8.28], [0.35, 7.95, 10.54], [10.33, 5.13, 10.15], [6.33, 10.08, 4.16], [4.81, 2.19, 6.98], [6.09, 3.57, 2.59], [0.0, 2.7, 11.1], [3.66, 4.8, 7.44], [1.73, 6.3, 8.96], [11.01, 3.63, 4.36], [8.82, 3.64, 2.09], [8.46, 8.53, 3.82], [1.71, 6.93, 6.26], [10.26, 9.44, 1.51], [10.21, 6.76, 1.28]]}}, "density": {"method": "The volume that VASP's r²SCAN gave after the learned potential's quench.", "known_error": "Against 31 measured amorphous metals it was 3% high on average, and its root-mean-square error in a change was 9%.", "g_per_cm3": 13.1}, "resistivity": {"method": "Calculated by the Kubo–Greenwood formula, in r²SCAN without spin, by our plane-wave PAW DFT code, at 500 eV on a shifted 3×3×3 mesh. The formula's delta function is broadened to a half-width of 0.1 eV at 1/e of its height. The conductivity is averaged over the axes. The structure is VASP's relaxed one, with no thermal motion, so the temperature enters only by the Fermi function. Spin–orbit coupling, localisation beyond the cell, and a real sample's impurities, voids and surfaces are left out.", "known_error": "It narrowly missed our bar on 93 measured amorphous metals with under 40% of Mn, Fe and Co. It was about 10% low on average, and the root-mean-square error of the logarithm was 26% (32% among films), against 53% for one constant. By a split made afterwards, the 71 that are based on transition metals give 21% against 28%, with 83% of clearly different pairs in the right order, where our bar is 85%. All ten that measure over 300 µΩ cm came out at 0.4 to 0.7 of that. Only one of the 93 held nitrogen, and none was a boride or phosphide of an early transition metal.", "at_300_k_microohm_cm": 185.0, "at_other_broadenings_microohm_cm": {"0.05 eV": 204.0, "0.2 eV": 183.0, "0.4 eV": 177.0}, "notes_on_the_results": {"cautions": ["Among the checked alloys that were calculated at 100 to 200 µΩ cm, one constant did as well as this method (22%), so a small difference from another such alloy may not be real."]}}, "density_of_states": {"method": "Our sums over the same levels, in r²SCAN without spin, by our plane-wave PAW DFT code, each broadened by exp(−x²/s²) with s = 0.15 eV, and counting both spins.", "known_error": "It wasn't checked against measurements. A measured Sommerfeld coefficient is larger than the bare one, by the electrons' coupling to vibrations and spins.", "at_the_fermi_level_per_ev_and_atom": 0.56}, "run_times": ["r²SCAN ground state and Kubo–Greenwood sums in our DFT code (99 atoms): 256 s on 16 vCPUs (AMD EPYC)."]}